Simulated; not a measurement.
{"formula": "Ir2Ga9", "space_group": "P2_1/c", "property": "relaxed structure and formation energy", "method": {"name": "r²SCAN", "program": "dft", "known_error": "On alloys and other crystals with few anions or none in our tests, it missed measured formation enthalpies by 0.05 eV per atom and volumes by 1.5% on average. Its competing phases and elements may have used one too. Put on one zero, their energies agreed within 0.13 meV per atom in nine of ten, but about one magnetic run in fifty ended in another state."}, "notes": ["A learned potential took the relaxation's first steps, and DFT finished it. No distortion of lower symmetry was looked for, except any that an order of spins or orbitals brings, so the crystal may be unstable against one.", "The values with spin–orbit coupling rest on a further run, with no atom moved. All the others leave it out.", "The hull is built from a list of measured and predicted phases of these elements, in the same method. Most of those were relaxed by a learned potential and then loosely by DFT, which in a few left the potential's cell as it was.", "In our tests the cohesive energies of 22 transition metals missed by 0.4 eV per atom on average, and a compound carries its elements' errors in proportion.", "The states at the Fermi level are averaged over about 0.1 eV.", "A label such as Ga1 counts that element's sites, in the structure's order.", "The formation energy is relative to fcc Ir and α-Ga."], "caution": "Some of these results are doubtful; see the notes after them.", "structure": {"cell": {"a": 6.424, "b": 6.394, "c": 8.815, "beta": 93.1}, "sites": [["Ir", "4e", 0.2609, 0.1296, 0.8319], ["Ga", "2a", 0, 0, 0], ["Ga", "4e", 0.102, 0.7104, 0.2197], ["Ga", "4e", 0.2187, 0.1025, 0.5425], ["Ga", "4e", 0.39, 0.6939, 0.4976], ["Ga", "4e", 0.3953, 0.0037, 0.2724]], "relaxed_in": "r²SCAN", "before_relaxation": {"source": "a calculated one from the Materials Project", "space_group": "P2_1/c", "cell": {"a": 6.42, "b": 6.408, "c": 8.802, "beta": 93.09}, "sites": [["Ir", "4e", 0.2607, 0.1292, 0.8315], ["Ga", "2a", 0, 0, 0], ["Ga", "4e", 0.1034, 0.7122, 0.2211], ["Ga", "4e", 0.2136, 0.1016, 0.5416], ["Ga", "4e", 0.391, 0.6934, 0.4978], ["Ga", "4e", 0.3967, 0.0051, 0.2737]]}}, "values": {"formation_energy_eV_per_atom": -0.31, "energy_above_hull_meV_per_atom": 1, "cohesive_energy_eV_per_atom": 3.93, "band_gap_eV": 0.0, "states_at_fermi_level_per_eV_per_atom": 0.2, "unenhanced_sommerfeld_coefficient_mJ_per_K2_per_mol_of_atoms": 0.48, "density_g_per_cm3": 9.3, "volume_Å3_per_atom": 16.43, "magnetic_order": "none", "formation_energy_with_spin_orbit_eV_per_atom": -0.302, "band_gap_with_spin_orbit_eV": 0.0, "states_at_fermi_level_with_spin_orbit_per_eV_per_atom": 0.21, "dimensions_of_bonding": 3, "is_polar": false, "nearest_neighbours_Å": {"Ir–Ga": 2.44}, "neighbours": {"Ir": "9 Ga at 2.44 to 2.66 Å", "Ga1": "2 Ir at 2.44 Å (180° apart) and 8 Ga (2 at 2.73, 2 at 2.80 and 4 at 2.92 Å)", "Ga2": "2 Ir at 2.56 and 2.58 Å and 8 Ga at 2.67 to 3.25 Å", "Ga3": "2 Ir at 2.55 and 2.56 Å and 9 Ga at 2.67 to 3.25 Å", "Ga4": "2 Ir at 2.64 and 2.66 Å and 10 Ga at 2.73 to 3.07 Å [distorted cuboctahedron]", "Ga5": "2 Ir at 2.56 and 2.58 Å and 7 Ga at 2.68 to 3.07 Å"}, "lowest_mixture_of_other_formulas": [{"formula": "Ir3Ga16", "space_group": "Ccce", "share_of_atoms": 0.84, "formation_energy_eV_per_atom": -0.278, "structure_is_by_analogy": true}, {"formula": "Ir4Ga9", "space_group": "I4_1/acd", "share_of_atoms": 0.16, "formation_energy_eV_per_atom": -0.486, "structure_is_by_analogy": true}], "energy_above_that_mixture_meV_per_atom": 1}, "measured": ["Measured on Ir2Ga9 (Rh2Ga9 type, Pc): Sommerfeld coefficient 0.627 mJ/(K²·mol of atoms).", "Measured on Ir2Ga9 (phase not stated): band gap 0 eV (a metal, no gap).", "Measured on Ir2Ga9 (distorted Co2Al9 type, Pc): band gap 0 eV (a metal, no gap).", "Measured on Ga9Ir2 (Pc): volume 16.48 Å³/atom (diffraction)."], "notes_on_the_results": {"notes": ["Another structure of this formula, one from the Materials Project in space group Pc, lies 2 meV per atom below the crystal, which counts as a tie, and has nearly the same volume.", "The relaxed crystal is itself among the listed phases, one from the Materials Project, and the Materials Project or the COD lists a sample in its space group.", "No moments survive from a start with parallel spins."]}, "run_times": {"relaxation_and_ground_state": ["The learned potential PET-MAD, first guess at the structure, which DFT may not use (22 atoms): 18 s on 4 vCPUs (AMD EPYC).", "r²SCAN single point (22 atoms, 30 k-points, spin-polarised): 35 s on 4 vCPUs (AMD EPYC).", "r²SCAN single point, 3 runs (22 atoms): from 10 s (96 k-points, light settings) to 23 s (240 k-points) on 16 vCPUs (AMD EPYC), summing to 54 s.", "r²SCAN relaxation, 2 runs (22 atoms): 33 s (120 k-points, 7 steps) and 44 s (240 k-points, 4 steps) on 16 vCPUs (AMD EPYC).", "r²SCAN single point with band energies (22 atoms, 120 k-points, bands at 192 k-points): 38 s on 16 vCPUs (AMD EPYC).", "r²SCAN single point with density of states (22 atoms, 75 k-points, 600-point k-mesh for the density of states): 31 s on 16 vCPUs (AMD EPYC).", "r²SCAN+SOC single point with density of states (22 atoms, 75 k-points, 600-point k-mesh for the density of states): 1.9 min on 16 vCPUs (AMD EPYC).", "Together these used 88 vCPU-minutes."]}}